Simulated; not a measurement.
{"formula": "HfTi2Ir3", "space_group": "P4/mmm", "property": "electric field gradients and quadrupole couplings", "method": {"name": "r²SCAN", "program": "dft", "known_error": "These runs use's own PAW data, which differ from the ground state's."}, "notes": ["The gradients are for atoms at rest. Vzz is the tensor's principal value of largest size. A coupling is the size of eQVzz/h, for the isotope's tabulated quadrupole moment Q (Stone, IAEA, INDC(NDS)-0833, 2021). A site's number counts its element's sites in the structure's order.", "Spin–orbit coupling is left out, which can move the gradients at and beside Hf and Ir. In our tests it moved some heavy elements' by next to nothing, and Bi's in Bi₂Se₃ by over half."], "caution": "Some of these results are doubtful; see the notes after them.", "structure": {"cell": {"a": 2.99, "c": 10.466}, "sites": [["Hf", "1a", 0, 0, 0], ["Ti", "2g", 0, 0, 0.3397], ["Ir", "1d", 0.5, 0.5, 0.5], ["Ir", "2h", 0.5, 0.5, 0.1884]], "relaxed_in": "r²SCAN", "starting_structure": "a calculated one from the Alexandria database"}, "values": {"sites": {"Hf": {"Vzz_1e21_V_per_m2": -11.9, "asymmetry": 0.0, "isotope": "177Hf", "quadrupole_coupling_size_MHz": 974, "highest_NQR_line_MHz": 209}, "Ti": {"Vzz_1e21_V_per_m2": 0.97, "asymmetry": 0.0, "isotope": "49Ti", "quadrupole_coupling_size_MHz": 5.8, "highest_NQR_line_MHz": 1.24}, "Ir1": {"Vzz_1e21_V_per_m2": -4.08, "asymmetry": 0.0, "Vzz_axis": "along c", "isotope": "191Ir", "quadrupole_coupling_size_MHz": 80.5, "highest_NQR_line_MHz": 40.3}, "Ir2": {"Vzz_1e21_V_per_m2": -2.94, "asymmetry": 0.0, "Vzz_axis": "along c", "isotope": "191Ir", "quadrupole_coupling_size_MHz": 58.0, "highest_NQR_line_MHz": 29.0}}}, "ground_state": {"method": "r²SCAN", "program": "dft", "energy_above_hull_meV_per_atom": 48, "magnetic_order": "none"}, "notes_on_the_results": {"notes": ["By Löwdin's projections in the DFT code, Ir1's d orbitals hold 7.98 electrons, and dxy + dx²−y² − (dxz + dyz)/2 − dz² is −0.05, with z along the axis of Vzz; Ir2's d orbitals hold 7.98 electrons, and dxy + dx²−y² − (dxz + dyz)/2 − dz² is −0.12, with z along the axis of Vzz. These counts move charge from anions to cations, so they compare only between sites with like neighbours, and to about 0.03 electron. A positive imbalance makes Vzz more positive, but uneven p orbitals, which aren't counted, often outweigh it.", "The gradient at Ir1 and Ir2 is less sure than the known error says.", "At Hf and Ti, a coarser mesh of k-points may change the gradient by up to a quarter, or by 0.04 × 10²¹ V/m² where it is small."]}, "run_times": {"this_property": ["r²SCAN single point with electric field gradients (6 atoms, 4,332 k-points): 60 s on 4 vCPUs (Intel Xeon).", "r²SCAN single point with electric field gradients on a coarser k-mesh as a check (6 atoms, 1,936 k-points): 38 s on 4 vCPUs (Intel Xeon).", "r²SCAN single point (6 atoms, 972 k-points): 19 s on 4 vCPUs (AMD EPYC).", "Together these used 7.8 vCPU-minutes."]}}